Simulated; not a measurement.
{"film": "amorphous In–Ga–Zn oxide (In:Ga:Zn = 1:3:6)", "defect": "one added Cl", "method": "Plane-wave PAW DFT in our DFT code, at the one k-point (¼, ¼, ¼) and at the film's own fixed lattice. r²SCAN found the structures, with the middle of a smooth cutoff at 330 eV in the searches and then at 540 eV. HSE06, DD-PBE0 and HISS are single points at those structures, at 510 eV. DD-PBE0 has 1/ε∞ = 0.288 of exact exchange, by the film's calculated ε∞, and HISS is a double range-separated hybrid. An even number of electrons was relaxed without spin, and then tested for a lower magnetic state in r²SCAN, but not in the hybrids. \"HSE06, relaxed\" is no single point, but has each structure converged again in HSE06. At each charge DFT relaxed starting structures about the site. Where a first round of those gave a form of the wanted sort, with an even number of electrons, a learned potential proposed more. The lowest form of that sort was taken, which needn't be the lowest in the cell. Where hops were searched, it then settled, step by step, into any lower minimum that it reaches with its charge kept, either over less than 0.2 eV or, if that minimum is no hop away, by a way no higher than its lowest hop. The film wasn't annealed about it. Only the ion Cl⁻ was searched, between the film's atoms or in the place of an O that it pushes out. The first starts lay within about 3.5 Å of the chosen O, and were followed wherever they relaxed to. A formation energy has the Fermi level at the same method's conduction edge, counts Cl from ½Cl₂ at rest, and has Kumagai and Oba's correction for a charge's images. A site that has no such form, as one that traps nothing, has no value. Two sites that lead to one form count once. Each quantity is over the sites that have it in all the methods shown, if there are at least four, and a method that lacks over a fifth of its sites isn't shown. Any groups are by the metals about the defect's anion, or for a level or a filling about the O that was taken out.", "film's_making": "The film is modelled by 8 cubic, periodic and stoichiometric cells of 154 atoms, with no surface and no hydrogen of their own. A learned potential cooled each from a melt, at 10 K/ps from 1,900 to 700 K, at no pressure. r²SCAN relaxed the cells to zero pressure, though a cube keeps a shear stress of about 1 GPa, and aged them: it put a vacancy (neutral, and +2) or a proton at each O, or a hydride beside each metal atom, relaxed, undid that and relaxed again, and kept any form that was over 0.04 eV lower with no O–O or metal–metal bond. A wider search can still find lower ones. A sputtered or ALD film isn't made so, and its structure may differ.", "known_errors": {"levels": "At 30 sites of ten such defects in three compositions, r²SCAN's search was repeated with up to twice the starts and other random shakes. Of their 55 forms, 51 kept their energy within 0.05 eV. The other four differed by 0.3 to 0.5 eV (20 to 35% of r²SCAN's mean gap), two each way, so a search can miss a lower form. In cells four times as large, relaxed again in r²SCAN at the lower cutoff and with no new search, 55 formation energies moved by 0.13 eV, and 39 levels by 0.12 (root mean squares; both about 9% of that gap). Those of charged added O, of two holes and of two trapped electrons moved by up to 0.5. At the same structures, 16 r²SCAN levels differed in VASP by 0.04 eV, and 47 formation energies by 0.08 (root mean squares; 3 and 6% of that gap)."}, "lab_check": {"levels": "No energy or level of this defect in an amorphous film was compared with a measurement, so those and their trends with composition are unchecked. In crystals, the enthalpies of making ZnCl₂, GaCl₃ and InCl₃ from their metals' oxides and Cl₂, with O₂ given off, were compared with measured ones, at 298 K and with r²SCAN's harmonic modes. HSE06's were 0.06 eV off for each Cl (a root mean square; 25% of these small enthalpies), within our bar of 0.2 eV, r²SCAN's 28%, DD-PBE0's 24% and HISS's 9%. HSE06's changes between metals were off by 12% of the measured changes, within our bar of 50%. None has dispersion, which would lower these open crystals, so errors may cancel there. HSE06's gap of amorphous InGaZnO₄ is 21% under measured ones, and DD-PBE0's and HISS's are 8 to 9% over."}, "density_g/cm³": 5.44, "sites": "8 in 8 cells, each an O that was chosen at random, apart from its cell's others", "of_which_are_in_a_lower_form_of_their_cell,_to_which_the_defect_led,_and_needn't_be_typical": 1, "of_which_had_their_hops_searched,_and_so_could_settle_lower": 8, "mean_gap_eV": {"r²SCAN": 1.43, "HSE06": 2.61, "DD-PBE0": 3.69, "HISS": 3.51, "HSE06, relaxed": 2.65}, "the formation energy at charge −1, in eV": {"sites": 8, "mean": {"r²SCAN": -1.25, "HSE06": -1.13, "DD-PBE0": -1.65, "HISS": -1.68, "HSE06, relaxed": -1.16}, "standard_deviation": {"r²SCAN": 0.26, "HSE06": 0.27, "DD-PBE0": 0.26, "HISS": 0.26, "HSE06, relaxed": 0.27}, "least": {"r²SCAN": -1.57, "HSE06": -1.47, "DD-PBE0": -1.97, "HISS": -2.03, "HSE06, relaxed": -1.49}, "most": {"r²SCAN": -0.9, "HSE06": -0.81, "DD-PBE0": -1.37, "HISS": -1.4, "HSE06, relaxed": -0.83}}}